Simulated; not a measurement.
{"title": "Diffusion of O through CuAl₂, as an interstitial", "series": ["Light impurities in CuAl₂, between the sites", "O in intermetallic compounds, between the sites"], "method": "Plane-wave PAW DFT in VASP 6.6.1, in a neutral periodic cell of the ideal crystal, of fixed size, with no spin–orbit coupling. The supercells have no spin, though PBEsol tested the guest's main structures for a moment. The learned potentials PET-MAD-S 1.6 and PET-OMat-S 1.0 proposed structures and shaped the optimiser's steps, and give none of the values. r²SCAN relaxed them with quicker settings: a coarse 2×2×2 k-mesh, a smearing of 0.2 eV, a cutoff of 400 eV, and softer PAW datasets, some with fewer semicore shells. Those also gave the guest's force constants, by central differences with the host held still. Its final energies are single points at 500 eV, with the recommended or harder datasets, on a 5×5×5 mesh in the coarse mesh's density (Harris's energy), extrapolated from a smearing of 0.1 eV to none. For those each structure was given any symmetry that it had within 0.1 Å, and stretched to those datasets' lattice, which was relaxed at 800 eV. r²SCAN+rVV10, PBEsol and RPBE gave single points at those structures on the coarse mesh, stretched to each one's own lattice (for r²SCAN+rVV10 only to first order, by the pressure), and take r²SCAN's correction for the mesh and its force constants. Each relaxed its own gases and elements.", "search": "Between them the potentials found 12 forms and tried 31 paths. r²SCAN's runs on those that could matter numbered 6 for single points, 1 for relaxations and 2 for searches for saddles. Each new saddle that converged was followed down to its ends. Twenty random cases were searched again, harder and from another seed but with the same potentials. They gave no path that was over 0.02 eV (1%) lower. The guest may push out a host atom that stays near, but the crystal has no other defect. In a real film, grain boundaries are often much faster than the lattice.", "definitions": "A migration barrier is the highest saddle of the lowest path found on which the guest can travel without end in those directions, over its lowest form. Directions are on the conventional cell's three axes. The diffusivity is a lone interstitial's, from harmonic transition-state theory for each hop found, summed over the crystal's network of them. It counts only the guest's own vibrations, and leaves out the host's, tunnelling, recrossing, expansion, melting and changes of phase. The theory fails where a barrier is under a few kT, and an error of 0.1 eV is 0.75 decades at 400 °C. The activation energy and D₀ are those of the tangent to ln D against 1/kT. The permeability is the interstitials' steady flux times a film's thickness, with 1 bar of each named gas on one side and no guest on the other. It assumes a dilute solution, surfaces in equilibrium with the gases, and that no compound of the guest forms, so under a reactive gas it's only a coefficient, to be scaled down to the guest's real activity. A relaxation volume is the defect's swelling of the crystal at a fixed shape: the rise in the cell's pressure times its volume, over the bulk modulus for an even scaling of the perfect crystal. A free crystal's can differ much where the crystal is anisotropic or its atoms shift under pressure, and a small one even in sign. The strain energy is roughly what the even swelling would release, and hasn't been taken off.", "known_errors": "The main method was set against measurements of B, C, N or O in compounds: 1 of its activation energies was off by 8% (0.17 eV too high). That had too few cases for a verdict. Any other quantity here is unchecked. In tests, a still finer mesh moved barriers by up to 0.04 eV (3%) in eight cases, harder datasets at 600 eV by up to 0.01 eV (1%) in six, and a self-consistent density by as much in five. The fine mesh's own correction can be 0.2 eV (about 10%), so the path that the coarse one chose may not be quite the lowest. The cell's size wasn't tested. Relaxation volumes come from the coarse mesh, and were up to 12% off for five interstitials, and probably about 20% for copper's vacancy, though one doubtful test gave 50%. A hop that seemed to lie well under the highest had only one single point, which can miss its top.", "host": {"name": "CuAl₂", "structure": "the θ phase", "space_group": "I4/mcm (140)", "r²SCAN lattice constants, Å": [5.994, 5.994, 4.793], "r²SCAN bulk modulus, under a uniform stretch with no relaxation, GPa": 113, "supercell": "96 sites, about 12 Å or more from their images", "formation energy, eV per atom": {"r²SCAN": -0.16, "r²SCAN+rVV10": -0.15, "PBEsol": -0.17, "RPBE": -0.15}, "r²SCAN mean Bader charges, e": {"Cu": -2.06, "Al": 1.03}}, "traps": "In r²SCAN, the Al vacancy binds this guest by 0.29 eV. In r²SCAN, the Cu vacancy binds this guest by 0.12 eV. Such traps lower the effective diffusivity, but not the steady permeation by interstitials.", "values": {"migration barrier along [0 0 1], eV": {"static": {"r²SCAN": 1.38, "r²SCAN+rVV10": 1.4, "PBEsol": 1.18, "RPBE": 1.05}, "with zero-point energies": {"r²SCAN": 1.37, "r²SCAN+rVV10": 1.38, "PBEsol": 1.16, "RPBE": 1.04}}, "migration barrier in all three dimensions, eV": {"static": {"r²SCAN": 2.08, "r²SCAN+rVV10": 2.09, "PBEsol": 1.86, "RPBE": 1.7}, "with zero-point energies": {"r²SCAN": 2.06, "r²SCAN+rVV10": 2.07, "PBEsol": 1.84, "RPBE": 1.68}}, "agreement": "r²SCAN, r²SCAN+rVV10, PBEsol and RPBE put the lowest static barrier from 1.05 to 1.40 eV, a spread of 25% of r²SCAN's value.", "diffusivity in the fastest direction": {"direction, in r²SCAN at 400 °C": "along [0 0 1]", "log₁₀ D, with D in m²/s": {"100 °C": {"r²SCAN": -24.6, "r²SCAN+rVV10": -24.9, "PBEsol": -21.9, "RPBE": -20.2}, "400 °C": {"r²SCAN": -16.3, "r²SCAN+rVV10": -16.4, "PBEsol": -14.8, "RPBE": -13.9}, "800 °C": {"r²SCAN": -12.5, "r²SCAN+rVV10": -12.5, "PBEsol": -11.5, "RPBE": -10.9}}, "activation energy at 400 °C, eV": {"r²SCAN": 1.38, "r²SCAN+rVV10": 1.4, "PBEsol": 1.18, "RPBE": 1.05}, "log₁₀ D₀ at 400 °C, with D₀ in m²/s": {"r²SCAN": -6.0, "r²SCAN+rVV10": -6.0, "PBEsol": -6.0, "RPBE": -6.0}}, "diffusivity in the slowest direction": {"direction, in r²SCAN at 400 °C": "within the (0 0 1) plane", "log₁₀ D, with D in m²/s": {"100 °C": {"r²SCAN": -33.6, "r²SCAN+rVV10": -33.8, "PBEsol": -30.6, "RPBE": -28.5}, "400 °C": {"r²SCAN": -21.1, "r²SCAN+rVV10": -21.2, "PBEsol": -19.4, "RPBE": -18.2}, "800 °C": {"r²SCAN": -15.3, "r²SCAN+rVV10": -15.3, "PBEsol": -14.2, "RPBE": -13.5}}, "activation energy at 400 °C, eV": {"r²SCAN": 2.08, "r²SCAN+rVV10": 2.09, "PBEsol": 1.86, "RPBE": 1.7}, "log₁₀ D₀ at 400 °C, with D₀ in m²/s": {"r²SCAN": -5.5, "r²SCAN+rVV10": -5.5, "PBEsol": -5.5, "RPBE": -5.5}}, "log₁₀ of the permeability in the fastest direction, in atoms m⁻¹ s⁻¹": {"under O₂": {"100 °C": {"r²SCAN": 53.3, "r²SCAN+rVV10": 54.3, "PBEsol": 52.2, "RPBE": 47.3}, "400 °C": {"r²SCAN": 37.5, "r²SCAN+rVV10": 38.0, "PBEsol": 36.9, "RPBE": 34.2}, "800 °C": {"r²SCAN": 30.2, "r²SCAN+rVV10": 30.5, "PBEsol": 29.8, "RPBE": 28.1}}, "under H₂O and H₂": {"100 °C": {"r²SCAN": 25.0, "r²SCAN+rVV10": 26.0, "PBEsol": 21.9, "RPBE": 20.6}, "400 °C": {"r²SCAN": 22.9, "r²SCAN+rVV10": 23.5, "PBEsol": 21.2, "RPBE": 20.5}, "800 °C": {"r²SCAN": 22.1, "r²SCAN+rVV10": 22.5, "PBEsol": 21.0, "RPBE": 20.6}}}}, "the lowest form, in r²SCAN": {"form": "The guest lies 1.81 Å from the nearest site, which is one of Al.", "guest's nearest atoms' distances, Å": {"Al": [1.91, 1.91, 1.91, 1.91]}, "guest's Bader charge, e": -1.83, "guest's Bader volume, Å³": 13.1, "quanta of the guest's vibrations, meV": [48, 55, 55], "relaxation volume, Å³": 5.5, "strain energy of the fixed cell, eV": 0.01, "atoms around the guest (x y z from it, Å)": "Al 1.09 -1.09 1.13; Al -1.09 1.09 1.13; Al -1.09 -1.09 -1.13; Al 1.09 1.09 -1.13; Cu 3.08 0.00 0.00; Cu -3.08 0.00 0.00; Cu 0.00 3.08 0.00; Cu 0.00 -3.08 0.00; Al 2.13 2.13 1.24; Al -2.13 -2.13 1.24; Al 2.13 -2.13 -1.24; Al -2.13 2.13 -1.24"}, "the highest saddle for travel along [0 0 1], in r²SCAN": {"on a hop in which": "the guest moves 2.4 Å", "form": "The guest lies 1.47 Å from the nearest site, which is one of Al.", "guest's nearest atoms' distances, Å": {"Al": [1.76, 1.76, 1.97]}, "guest's Bader charge, e": -1.76, "guest's Bader volume, Å³": 12.5, "quanta of the guest's vibrations across the path, meV": [43, 89], "relaxation volume, Å³": 10.4, "strain energy of the fixed cell, eV": 0.03, "atoms around the guest (x y z from it, Å)": "Al -1.58 -0.78 0.00; Al 0.78 1.58 0.00; Al 1.39 -1.39 0.00; Al 0.54 -0.54 2.55; Al 0.54 -0.54 -2.55; Cu 2.68 0.43 -1.23; Cu -0.43 -2.68 -1.23; Cu 2.68 0.43 1.23; Cu -0.43 -2.68 1.23; Al -1.38 1.38 2.50; Al -1.38 1.38 -2.50; Al -2.46 2.46 0.00"}, "the highest saddle for travel in all three dimensions, in r²SCAN": {"on a hop in which": "the guest moves 4.24 Å", "form": "The guest lies 1.43 Å from the nearest site, which is one of Al.", "guest's nearest atoms' distances, Å": {"Al": [1.74, 1.74], "Cu": [2.21, 2.21]}, "guest's Bader charge, e": -1.63, "guest's Bader volume, Å³": 11.7, "quanta of the guest's vibrations across the path, meV": [20, 97], "relaxation volume, Å³": 10.1, "strain energy of the fixed cell, eV": 0.03, "atoms around the guest (x y z from it, Å)": "Al -0.64 -0.64 1.48; Al 0.64 0.64 -1.48; Cu -1.56 1.56 0.00; Cu 1.56 -1.56 0.00; Al 2.50 0.56 1.25; Al 0.56 2.50 1.25; Al -2.50 -0.56 -1.25; Al -0.56 -2.50 -1.25; Cu 1.53 -1.49 2.43; Cu -1.49 1.53 2.43; Cu -1.53 1.49 -2.43; Cu 1.49 -1.53 -2.43"}, "path": {"about": "These hops can be repeated without end, with any steps between forms that differ by under 0.35 Å, which are taken to have no barrier and aren't listed. Energies here are r²SCAN's with the quicker settings, which can be 0.1 eV or more off, over form A, which is the lowest. A form with no energy wasn't fully relaxed in DFT, and its shape may be a learned potential's.", "forms": {"A": {"energy, eV": 0.0, "form": "The guest lies 1.81 Å from the nearest site, which is one of Al.", "guest's nearest atoms' distances, Å": {"Al": [1.91, 1.91, 1.91, 1.91]}}}, "hops": [{"from": "A", "to": "A", "in which": "the guest moves 2.4 Å", "top, eV": 1.34}]}, "run_times": ["a perfect crystal, relaxed in r²SCAN in VASP, 4 runs (1 to 6 atoms): 50 to 1,471 s each on 32 vCPUs (AMD EPYC, Intel Xeon).", "a perfect crystal, relaxed in PBEsol in VASP, 3 runs (1 to 6 atoms): 27 to 657 s each on 32 vCPUs (AMD EPYC).", "a perfect crystal, relaxed in RPBE in VASP, 3 runs (1 to 6 atoms): 27 to 984 s each on 32 vCPUs (AMD EPYC, Intel Xeon).", "a perfect crystal, relaxed in r²SCAN+rVV10 in VASP, 3 runs (1 to 6 atoms): 52 to 1,586 s each on 32 vCPUs (AMD EPYC, Intel Xeon).", "a reference gas, relaxed in r²SCAN in VASP, with its vibrations, 3 runs (2 to 3 atoms): 197 to 478 s each on 16 vCPUs (AMD EPYC).", "a reference gas, relaxed in PBEsol in VASP, with its vibrations, 3 runs (2 to 3 atoms): 195 to 297 s each on 16 vCPUs (AMD EPYC, Intel Xeon).", "a reference gas, relaxed in RPBE in VASP, with its vibrations, 3 runs (2 to 3 atoms): 90 to 297 s each on 16 vCPUs (AMD EPYC, Intel Xeon).", "a reference gas, relaxed in r²SCAN+rVV10 in VASP, with its vibrations, 3 runs (2 to 3 atoms): 550 to 1,077 s each on 16 vCPUs (AMD EPYC).", "single points in r²SCAN and r²SCAN+rVV10 in VASP, with Bader charges by critic2, and r²SCAN's levels on the fine mesh, 4 runs (96 to 97 atoms): 1,627 to 3,066 s each on 32 vCPUs (AMD EPYC, Intel Xeon).", "a PBEsol single point in VASP, on the coarse mesh, 4 runs (96 to 97 atoms): 329 to 615 s each on 16 vCPUs (AMD EPYC, Intel Xeon).", "a RPBE single point in VASP, on the coarse mesh, 4 runs (96 to 97 atoms): 497 to 1,023 s each on 16 vCPUs (AMD EPYC, Intel Xeon).", "a search for forms and paths with the learned potential PET-MAD-S 1.6, which only proposes structures (97 atoms): 265 s on 8 vCPUs (AMD EPYC).", "a search for forms and paths with the learned potential PET-OMat-S 1.0, which only proposes structures (97 atoms): 371 s on 8 vCPUs (Intel Xeon).", "the choice of the next runs, with any further paths from the learned potential PET-MAD-S 1.6, 4 runs: 1 to 3 s each on 4 vCPUs (AMD EPYC).", "a r²SCAN single point in VASP, to screen a proposed structure, 6 runs (97 atoms): 327 to 549 s each on 16 vCPUs (AMD EPYC, Intel Xeon).", "a r²SCAN relaxation in VASP, with the guest's force constants (97 atoms): 1,623 s on 32 vCPUs (AMD EPYC).", "a r²SCAN search for a saddle in VASP, with the guest's force constants and a descent to its ends, 2 runs (97 atoms): 3,624 to 5,354 s each on 32 vCPUs (AMD EPYC, Intel Xeon).", "PBEsol single points in VASP, with and without spin, 2 runs (97 atoms): 931 to 1,049 s each on 16 vCPUs (Intel Xeon)."]}